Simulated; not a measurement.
{"formula": "CaPdF6", "space_group": "R-3", "property": "vacancy", "of": {"defect": "Ca vacancy", "charge": 0}, "method": {"name": "r²SCAN supercell, relaxed in a fixed cell", "program": "dft", "known_error": "In 25 pure metals the vacancy's energy was 0.3 eV from the measured one on average and up to 1.1 eV off, and five vacancies other than O's in compounds with a gap were 0.2 to 1.1 eV too low; no alloy or metallic compound was checked, and of magnetic compounds only two oxides, whose O vacancies were 0.3 and 0.9 eV too high."}, "notes": ["It is in a supercell of 64 atoms that repeats every 10.4 Å.", "In the compound the chemical potential of Ca is at most its element's, and wherever it is lower, the vacancy costs less by as much.", "Only the neutral defect was calculated, though in a crystal with a gap a charged one may cost less.", "The remaining notes are on the crystal's structure and ground state.", "In our tests on compounds of Rh, Ir, Pd, Pt or Au with oxygen or a halogen, the gap in r²SCAN was typically 30 to 50% narrower than HSE06's, which may itself be too wide."], "caution": "Some of these results are doubtful; see the notes after them.", "structure": {"cell": {"a": 5.184, "c": 14.659}, "sites": [["Ca", "3a", 0, 0, 0], ["Pd", "3b", 0, 0, 0.5], ["F", "18f", 0.0373, 0.3653, 0.2432]], "relaxed_in": "r²SCAN", "starting_structure": "a measured one from the Crystallography Open Database"}, "values": {"formation_energy_with_its_atom_put_in_its_element_eV": 13.9, "the_same_with_no_atom_moved_eV": 14.17, "element_as": "fcc Ca (space group Fm-3m)", "change_of_net_moment_muB": 2.0}, "ground_state": {"method": "r²SCAN", "program": "dft", "energy_above_hull_meV_per_atom": 0, "magnetic_order": "none"}, "notes_on_the_results": {"notes": ["Relaxing moves the nearest atoms: 6 F by 0.03 Å outwards.", "The crystal's gap in r²SCAN is 2.70 eV, and the vacancy leaves 2.0 empty states about 0.2 eV above the valence band. Its filled levels lie up to about 0.2 eV above the valence band.", "Many real oxides, nitrides and halides trap a hole on one or two anions beside a cation's vacancy, and a functional without exact exchange tends to spread it. So such a vacancy's empty levels may lie much deeper in the gap, and nothing here shows that it is a shallow acceptor.", "A learned potential (PET-OMat) gave DFT its first guess, and found no other low minimum by pushing the atoms around this vacancy. Two further starting structures for DFT had a new bond between two of the vacancy's anions. Those gave no clearly lower form."]}, "run_times": {"this_property": ["The learned potential PET-OMat, relaxations of a supercell with a vacancy (63 atoms, 1 defect position): 70 s on 16 vCPUs (AMD EPYC).", "r²SCAN relaxation in a fixed cell, 7 runs (2×2×2 k-mesh): from 16 s (64 atoms, 4 steps) to 58 s (63 atoms, 9 steps) on 16 vCPUs (AMD EPYC), summing to 4.6 min.", "r²SCAN single point, 14 runs (63 atoms, spin-polarised): from 23 s to 2.3 min (both of those: 2×2×2 k-mesh) on 16 vCPUs (AMD EPYC), summing to 13 min.", "r²SCAN single point, 2 runs (8 atoms): 6 s (4×4×4 k-mesh) and 7 s (200 k-points) on 4 vCPUs (AMD EPYC).", "Together these used 5.1 vCPU-hours.", "Its runs, timed or not, include those on the perfect crystal, but not any shared ones behind its element's energy."]}}